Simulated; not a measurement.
{"formula": "Zr4AuInN2", "space_group": "P-6m2", "property": "optical response and colour of a metal", "method": {"name": "r²SCAN", "program": "dft", "known_error": "In our tests on 21 metals, its reflectance near 633 nm missed the measured one by 4 percentage points in the median, but by 19 to 28 in copper, TiN and AuAl₂, and in an earlier test by 38 in VN."}, "notes": ["The spectrum is that of independent particles, without local fields or spin–orbit coupling. The free electrons' damping isn't calculated, but taken as 0.1 eV. The transitions between bands are smeared by 0.1 eV, and their lifetimes, which would smooth peaks and dips, are left out.", "A reflectance is a flat surface's at normal incidence, and the colour is that of its mirror reflection in daylight. They and ε are means over polarisations. The film is free-standing and has that mean ε, and the sunlight is AM1.5G. The sphere is far smaller than the wavelength, and a value for a range is a mean over photon energy. The dip is the lowest clear local minimum from 390 to 750 nm, and its place is only rough.", "The lowest plasmon is taken as the first energy at which ε₁ rises through zero with an ε₂ under 2, or under 5 if that zero is sharp. The strongest peak of energy loss can lie far higher. Over 8 eV ε₁ often grazes zero, so the plasmon can be many eV wide, and another zero could have counted. Its energy hasn't been tested against measurement."], "values": {"unscreened_plasma_energy_of_free_electrons_eV": 3.44, "least_unscreened_plasma_energy_over_polarisations_eV": 2.26, "polarisation_of_plasmon_and_onset": "across c", "lowest_plasmon_eV": 14.57, "interband_onset_eV": null, "reflectance_percent": {"450 nm": 50, "550 nm": 49, "633 nm": 57, "650 nm": 58}, "permittivity_at_633_nm": {"ε1": -3.5, "ε2": 19}, "dip_in_reflectance": {"wavelength_nm": 520, "reflectance_percent": 46}, "interband_ε2": {"0.5 eV": 23, "0.75 eV": 32, "1 eV": 36, "1.25 eV": 39, "1.5 eV": 32, "2 eV": 18, "3 eV": 13, "5 eV": 7.2}, "plasmonic_quality_−ε1/ε2_at_633_nm": 0.18, "colour_CIELAB": {"L*": 77, "a*": 6, "b*": 2, "C*": 7}, "sunlight_absorbed_by_an_opaque_piece_percent": 44, "daylight_through_a_10_nm_film_percent": 29, "width_of_hyperbolic_range_eV": 0.0, "absorption_of_a_small_sphere_in_water_um2_per_um3": {"400 to 700 nm": 16, "700 to 1350 nm": 4.1}, "mean_interband_ε2_from_800_to_2500_nm": 34}, "structure": {"cell": {"a": 3.306, "c": 14.372}, "sites": [["Zr", "2g", 0, 0, 0.3281], ["Zr", "2h", "1/3", "2/3", 0.1557], ["Au", "1a", 0, 0, 0], ["In", "1d", "1/3", "2/3", 0.5], ["N", "2i", "2/3", "1/3", 0.2413]], "relaxed_in": "r²SCAN", "starting_structure": "a calculated one from the Open Quantum Materials Database"}, "ground_state": {"method": "r²SCAN", "program": "dft", "energy_above_hull_meV_per_atom": 55, "magnetic_order": "none"}, "notes_on_the_results": {"notes": ["The free electrons' plasma energy is 3.44 eV (3.9 across c and 2.3 along c). The plasmon is given for light polarised across c, where the crystal conducts best. That polarisation's ε₁ first rises through zero at 0.58 eV, but with an ε₂ of 30 that is too damped to count as a plasmon. The lowest zero that is sharp, or has little loss, is the plasmon at 14.57 eV.", "Up to 8 eV, the mean ε₂ of the transitions between bands has local peaks of 40 at 1.2 eV and 8.7 at 6.2 eV. For light polarised across c, the ε₂ of the transitions between bands is already over 1 at 0.3 eV, the lowest energy that is looked at, so no onset is given. A clear window, in which it stays under 1 just above the plasmon, is looked for only where the plasmon lies under 5 eV.", "At 633 nm, by axis, ε is −6.1 + 19i across c and 1.8 + 19i along c. Depending on the polarisation, it reflects 60% across c and 51% along c, a contrast of 9 points.", "The absorption of a small sphere of it in water has no strong, clear peak between 0.5 and 5 eV, but rises to 47 μm² per μm³ by 5 eV. The sphere's plasmon needs ε₁ near −3.5 and a small ε₂.", "From 2.61 eV to 3.75 eV, ε₁ is negative for one polarisation and positive for another, and that is the widest of several such stretches. But to count as hyperbolic it has to be larger in size than ε₂ in both, and no such range is 0.05 eV wide. Within that stretch it comes nearest at 2.79 eV, where ε is −2.0 + 14i across c and 2.0 + 13i along c."]}, "run_times": {"this_property": ["r²SCAN single point with independent-particle optics (8 atoms, 507 k-points, 107 bands, k·p interpolation between the k-points): 56 s on 4 vCPUs (AMD EPYC)."]}}